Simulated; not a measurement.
{"material": "amorphous B₀.₉Al₀.₁O₁.₂₉N₀.₁₄ on GaN", "family": "amorphous insulators on GaN and silicon carbide", "design": {"channel": "GaN", "host": "B", "guest": "Al", "share": 0.1, "nitrogen": 0.1}, "what": "one periodic stack of amorphous B₀.₉Al₀.₁O₁.₂₉N₀.₁₄ and GaN(0001), with two interfaces", "formula": "Al6Ga120B53H18N129O84", "method": "Quenched from the melt with the learned potential PET-MAD, and partly relaxed in r²SCAN with the channel's inner planes held. The barriers use this stack's line-up, HSE06 edges for the channel, and dielectric-dependent PBE0 edges for the vibrating glass. The channel is two mirrored halves, whose backs are capped with hydrogen and face each other across a gap.", "check_against_measurements": {"summary": "Barriers for holes were compared with 18 photoemission values from three groups, mostly of simple oxides on GaN. A change of insulator within one group's values was 0.63 eV off, against 1.03 eV for predicting no change, but among the metal oxides alone it was hardly better than predicting no change. Barriers for electrons failed the same check (1.6 eV off, no better than no change), and oxynitrides, the interface's own dipole and the other properties are unchecked.", "properties": {"barrier for holes": {"bar": "missed, with an error in a change of 0.63 eV, where 0.5 was allowed and predicting no change gives 1.03", "least_change_taken_as_resolved": "0.65 eV"}}, "failed": {"barrier for electrons": "an error in a change of 1.63 eV, against a bar of 0.50 and 1.60 for predicting no change"}}, "known_limit": "Against 12 measured cases on GaN and SiC, ten of this method's conduction edges were within about 0.8 eV, as often high as low. MgO's was about 3 eV too low, and that of an oxide of Al and Ti 1.5 eV too high. So a change in the barrier for electrons between insulators was no better than predicting none.", "caveats": ["By our own rule, a cell is partly crystallised if its cations' strongest Bragg peak is over half a perfect crystal's. Glassy ones have 0.15 to 0.4 of it, and some lie between.", "The hybrid's gaps of these glasses can miss those of real films by about 2 eV either way. Silica's is 9.9 eV against a measured 8.9 (Afanas'ev and Stesmans, 2000), and MgO's barriers on GaN are 2.3 eV for holes and 0.1 for electrons, against a measured 1.2 and 2.8 (Supardan and colleagues, 2019)."], "quench_ps": 13.8, "partly_crystallised": false, "strongest_bragg_peak_of_the_cations": 0.135, "barriers_ev": {"electrons": 5.154, "holes": 0.632}, "r2scan_gap_at_one_k_point_ev": 0.156, "largest_force_left_ev_angstrom": 1.114, "structure_from_learned_potential": {"lattice_angstrom": [[9.567, 5.524, 0.0], [-9.567, 5.524, 0.0], [0.0, 0.0, 49.189]], "sites_fractional": [["Ga", 0.009, 0.4994, 0.5697], ["Ga", 0.1564, 0.8207, 0.5716], ["Ga", 0.9947, 0.9947, 0.5691], ["Ga", 0.1625, 0.3317, 0.5706], ["Ga", 0.33, 0.6694, 0.5701], ["Ga", 0.3363, 0.1742, 0.5697], ["Ga", 0.5002, 0.5008, 0.5684], ["Ga", 0.6675, 0.8307, 0.569], ["Ga", 0.5003, 0.9975, 0.5704], ["Ga", 0.6661, 0.3358, 0.5711], ["Ga", 0.8297, 0.6647, 0.5692], ["Ga", 0.8328, 0.1624, 0.5732], ["N", 0.1687, 0.6697, 0.5553], ["N", 0.3274, 0.9984, 0.5605], ["N", 0.1665, 0.1666, 0.5578], ["N", 0.3278, 0.4994, 0.5585], ["N", 0.5, 0.831, 0.5571], ["N", 0.4997, 0.3331, 0.5563], ["N", 0.6657, 0.6632, 0.5557], ["N", 0.8308, 0.9988, 0.5565], ["N", 0.667, 0.167, 0.5592], ["N", 0.8396, 0.5011, 0.5583], ["N", 0.9993, 0.8314, 0.5574], ["N", 0.9969, 0.3269, 0.5572], ["Ga", 0.167, 0.6672, 0.5168], ["Ga", 0.332, 0.9991, 0.5185], ["Ga", 0.1667, 0.167, 0.5176], ["Ga", 0.3318, 0.5, 0.5178], ["Ga", 0.5, 0.8327, 0.5175], ["Ga", 0.5005, 0.3332, 0.517], ["Ga", 0.6669, 0.6666, 0.5167], ["Ga", 0.8328, 0.0006, 0.5175], ["Ga", 0.6678, 0.1671, 0.5186], ["Ga", 0.8346, 0.5002, 0.518], ["Ga", 0.0004, 0.8331, 0.5175], ["Ga", 0.9991, 0.3319, 0.5177], ["N", 0.0, 0.5, 0.5046], ["N", 0.1667, 0.8333, 0.5046], ["N", 0.0, 0.0, 0.5046], ["N", 0.1667, 0.3333, 0.5046], ["N", 0.3333, 0.6667, 0.5046], ["N", 0.3333, 0.1667, 0.5046], ["N", 0.5, 0.5, 0.5046], ["N", 0.6667, 0.8333, 0.5046], ["N", 0.5, 0.0, 0.5046], ["N", 0.6667, 0.3333, 0.5046], ["N", 0.8333, 0.6667, 0.5046], ["N", 0.8333, 0.1667, 0.5046], ["Ga", 0.0, 0.5, 0.4648], ["Ga", 0.1667, 0.8333, 0.4648], ["Ga", 0.0, 0.0, 0.4648], ["Ga", 0.1667, 0.3333, 0.4648], ["Ga", 0.3333, 0.6667, 0.4648], ["Ga", 0.3333, 0.1667, 0.4648], ["Ga", 0.5, 0.5, 0.4648], ["Ga", 0.6667, 0.8333, 0.4648], ["Ga", 0.5, 0.0, 0.4648], ["Ga", 0.6667, 0.3333, 0.4648], ["Ga", 0.8333, 0.6667, 0.4648], ["Ga", 0.8333, 0.1667, 0.4648], ["N", 0.1667, 0.6667, 0.4518], ["N", 0.3333, 1.0, 0.4518], ["N", 0.1667, 0.1667, 0.4518], ["N", 0.3333, 0.5, 0.4518], ["N", 0.5, 0.8333, 0.4518], ["N", 0.5, 0.3333, 0.4518], ["N", 0.6667, 0.6667, 0.4518], ["N", 0.8333, 1.0, 0.4518], ["N", 0.6667, 0.1667, 0.4518], ["N", 0.8333, 0.5, 0.4518], ["N", 0.0, 0.8333, 0.4518], ["N", 1.0, 0.3333, 0.4518], ["Ga", 0.1667, 0.6667, 0.412], ["Ga", 0.3333, 1.0, 0.412], ["Ga", 0.1667, 0.1667, 0.412], ["Ga", 0.3333, 0.5, 0.412], ["Ga", 0.5, 0.8333, 0.412], ["Ga", 0.5, 0.3333, 0.412], ["Ga", 0.6667, 0.6667, 0.412], ["Ga", 0.8333, 1.0, 0.412], ["Ga", 0.6667, 0.1667, 0.412], ["Ga", 0.8333, 0.5, 0.412], ["Ga", 0.0, 0.8333, 0.412], ["Ga", 1.0, 0.3333, 0.412], ["N", 0.0, 0.5, 0.399], ["N", 0.1667, 0.8333, 0.399], ["N", 0.0, 0.0, 0.399], ["N", 0.1667, 0.3333, 0.399], ["N", 0.3333, 0.6667, 0.399], ["N", 0.3333, 0.1667, 0.399], ["N", 0.5, 0.5, 0.399], ["N", 0.6667, 0.8333, 0.399], ["N", 0.5, 0.0, 0.399], ["N", 0.6667, 0.3333, 0.399], ["N", 0.8333, 0.6667, 0.399], ["N", 0.8333, 0.1667, 0.399], ["Ga", 0.0, 0.5, 0.3592], ["Ga", 0.1667, 0.8333, 0.3592], ["Ga", 0.0, 0.0, 0.3592], ["Ga", 0.1667, 0.3333, 0.3592], ["Ga", 0.3333, 0.6667, 0.3592], ["Ga", 0.3333, 0.1667, 0.3592], ["Ga", 0.5, 0.5, 0.3592], ["Ga", 0.6667, 0.8333, 0.3592], ["Ga", 0.5, 0.0, 0.3592], ["Ga", 0.6667, 0.3333, 0.3592], ["Ga", 0.8333, 0.6667, 0.3592], ["Ga", 0.8333, 0.1667, 0.3592], ["N", 0.1667, 0.6667, 0.3462], ["N", 0.3333, 1.0, 0.3462], ["N", 0.1667, 0.1667, 0.3462], ["N", 0.3333, 0.5, 0.3462], ["N", 0.5, 0.8333, 0.3462], ["N", 0.5, 0.3333, 0.3462], ["N", 0.6667, 0.6667, 0.3462], ["N", 0.8333, 1.0, 0.3462], ["N", 0.6667, 0.1667, 0.3462], ["N", 0.8333, 0.5, 0.3462], ["N", 0.0, 0.8333, 0.3462], ["N", 1.0, 0.3333, 0.3462], ["H", 0.3333, 1.0, 0.3255], ["H", 0.1667, 0.1667, 0.3255], ["H", 0.3333, 0.5, 0.3255], ["H", 0.5, 0.8333, 0.3255], ["H", 0.6667, 0.6667, 0.3255], ["H", 0.6667, 0.1667, 0.3255], ["H", 0.8333, 0.5, 0.3255], ["H", 0.0, 0.8333, 0.3255], ["H", 1.0, 0.3333, 0.3255], ["Ga", 0.008, 0.5013, 0.0022], ["Ga", 0.1662, 0.8275, 0.9997], ["Ga", 0.005, 0.005, 0.9999], ["Ga", 0.1721, 0.3418, 0.0008], ["Ga", 0.3389, 0.6691, 0.0028], ["Ga", 0.3274, 0.1721, 0.9981], ["Ga", 0.5048, 0.496, 0.9995], ["Ga", 0.6639, 0.8236, 0.9989], ["Ga", 0.5021, 0.0032, 0.9988], ["Ga", 0.6654, 0.3339, 0.0016], ["Ga", 0.8376, 0.6684, 0.0072], ["Ga", 0.8359, 0.1667, 0.0017], ["N", 0.1711, 0.6678, 0.0151], ["N", 0.3315, 0.0024, 0.0098], ["N", 0.1664, 0.1727, 0.0137], ["N", 0.3437, 0.5038, 0.014], ["N", 0.5053, 0.8385, 0.0127], ["N", 0.4955, 0.3276, 0.0135], ["N", 0.6686, 0.6626, 0.0143], ["N", 0.8315, 0.9945, 0.0114], ["N", 0.6681, 0.1683, 0.0134], ["N", 0.8391, 0.5009, 0.0133], ["N", 0.0038, 0.8365, 0.0133], ["N", 0.0001, 0.3323, 0.0137], ["Ga", 0.1675, 0.6673, 0.0539], ["Ga", 0.3336, 0.0011, 0.0517], ["Ga", 0.1673, 0.1679, 0.0529], ["Ga", 0.3349, 0.5002, 0.0532], ["Ga", 0.5011, 0.8346, 0.0527], ["Ga", 0.4983, 0.3324, 0.0529], ["Ga", 0.6649, 0.666, 0.0539], ["Ga", 0.833, 0.9985, 0.0523], ["Ga", 0.6664, 0.1663, 0.053], ["Ga", 0.8341, 0.4987, 0.0539], ["Ga", 0.0023, 0.8356, 0.0536], ["Ga", 0.0004, 0.3329, 0.0534], ["N", 0.0, 0.5, 0.0658], ["N", 0.1667, 0.8333, 0.0658], ["N", 0.0, 0.0, 0.0658], ["N", 0.1667, 0.3333, 0.0658], ["N", 0.3333, 0.6667, 0.0658], ["N", 0.3333, 0.1667, 0.0658], ["N", 0.5, 0.5, 0.0658], ["N", 0.6667, 0.8333, 0.0658], ["N", 0.5, 0.0, 0.0658], ["N", 0.6667, 0.3333, 0.0658], ["N", 0.8333, 0.6667, 0.0658], ["N", 0.8333, 0.1667, 0.0658], ["Ga", 0.0, 0.5, 0.1056], ["Ga", 0.1667, 0.8333, 0.1056], ["Ga", 0.0, 0.0, 0.1056], ["Ga", 0.1667, 0.3333, 0.1056], ["Ga", 0.3333, 0.6667, 0.1056], ["Ga", 0.3333, 0.1667, 0.1056], ["Ga", 0.5, 0.5, 0.1056], ["Ga", 0.6667, 0.8333, 0.1056], ["Ga", 0.5, 0.0, 0.1056], ["Ga", 0.6667, 0.3333, 0.1056], ["Ga", 0.8333, 0.6667, 0.1056], ["Ga", 0.8333, 0.1667, 0.1056], ["N", 0.1667, 0.6667, 0.1186], ["N", 0.3333, 1.0, 0.1186], ["N", 0.1667, 0.1667, 0.1186], ["N", 0.3333, 0.5, 0.1186], ["N", 0.5, 0.8333, 0.1186], ["N", 0.5, 0.3333, 0.1186], ["N", 0.6667, 0.6667, 0.1186], ["N", 0.8333, 1.0, 0.1186], ["N", 0.6667, 0.1667, 0.1186], ["N", 0.8333, 0.5, 0.1186], ["N", 0.0, 0.8333, 0.1186], ["N", 1.0, 0.3333, 0.1186], ["Ga", 0.1667, 0.6667, 0.1584], ["Ga", 0.3333, 1.0, 0.1584], ["Ga", 0.1667, 0.1667, 0.1584], ["Ga", 0.3333, 0.5, 0.1584], ["Ga", 0.5, 0.8333, 0.1584], ["Ga", 0.5, 0.3333, 0.1584], ["Ga", 0.6667, 0.6667, 0.1584], ["Ga", 0.8333, 1.0, 0.1584], ["Ga", 0.6667, 0.1667, 0.1584], ["Ga", 0.8333, 0.5, 0.1584], ["Ga", 0.0, 0.8333, 0.1584], ["Ga", 1.0, 0.3333, 0.1584], ["N", 0.0, 0.5, 0.1714], ["N", 0.1667, 0.8333, 0.1714], ["N", 0.0, 0.0, 0.1714], ["N", 0.1667, 0.3333, 0.1714], ["N", 0.3333, 0.6667, 0.1714], ["N", 0.3333, 0.1667, 0.1714], ["N", 0.5, 0.5, 0.1714], ["N", 0.6667, 0.8333, 0.1714], ["N", 0.5, 0.0, 0.1714], ["N", 0.6667, 0.3333, 0.1714], ["N", 0.8333, 0.6667, 0.1714], ["N", 0.8333, 0.1667, 0.1714], ["Ga", 0.0, 0.5, 0.2112], ["Ga", 0.1667, 0.8333, 0.2112], ["Ga", 0.0, 0.0, 0.2112], ["Ga", 0.1667, 0.3333, 0.2112], ["Ga", 0.3333, 0.6667, 0.2112], ["Ga", 0.3333, 0.1667, 0.2112], ["Ga", 0.5, 0.5, 0.2112], ["Ga", 0.6667, 0.8333, 0.2112], ["Ga", 0.5, 0.0, 0.2112], ["Ga", 0.6667, 0.3333, 0.2112], ["Ga", 0.8333, 0.6667, 0.2112], ["Ga", 0.8333, 0.1667, 0.2112], ["N", 0.1667, 0.6667, 0.2242], ["N", 0.3333, 1.0, 0.2242], ["N", 0.1667, 0.1667, 0.2242], ["N", 0.3333, 0.5, 0.2242], ["N", 0.5, 0.8333, 0.2242], ["N", 0.5, 0.3333, 0.2242], ["N", 0.6667, 0.6667, 0.2242], ["N", 0.8333, 1.0, 0.2242], ["N", 0.6667, 0.1667, 0.2242], ["N", 0.8333, 0.5, 0.2242], ["N", 0.0, 0.8333, 0.2242], ["N", 1.0, 0.3333, 0.2242], ["H", 0.3333, 1.0, 0.2449], ["H", 0.1667, 0.1667, 0.2449], ["H", 0.3333, 0.5, 0.2449], ["H", 0.5, 0.8333, 0.2449], ["H", 0.6667, 0.6667, 0.2449], ["H", 0.6667, 0.1667, 0.2449], ["H", 0.8333, 0.5, 0.2449], ["H", 0.0, 0.8333, 0.2449], ["H", 1.0, 0.3333, 0.2449], ["B", 0.3961, 0.5645, 0.7935], ["Al", 0.3549, 0.3539, 0.9358], ["O", 0.7098, 0.7122, 0.6451], ["O", 0.7674, 0.1637, 0.8351], ["O", 0.8836, 0.4595, 0.9018], ["N", 0.8099, 0.9679, 0.8279], ["N", 0.0265, 0.3084, 0.6981], ["B", 0.1884, 0.5229, 0.9568], ["B", 0.3993, 0.8564, 0.6199], ["B", 0.1367, 0.6189, 0.6717], ["O", 0.0249, 0.1555, 0.6617], ["O", 0.1268, 0.7767, 0.9639], ["B", 0.6845, 0.432, 0.8533], ["O", 0.4148, 0.6258, 0.818], ["O", 0.2596, 0.2286, 0.7157], ["B", 0.4652, 0.0866, 0.7449], ["Al", 0.4135, 0.7749, 0.8274], ["N", 0.7822, 0.3966, 0.7686], ["O", 0.1014, 0.6351, 0.8846], ["B", 0.0944, 0.0843, 0.664], ["B", 0.9886, 0.4122, 0.7049], ["B", 0.3761, 0.2373, 0.7253], ["O", 0.7743, 0.5705, 0.8466], ["O", 0.1418, 0.2477, 0.613], ["O", 0.6691, 0.367, 0.9656], ["B", 0.9726, 0.8828, 0.7639], ["B", 0.6843, 0.0948, 0.9582], ["O", 0.0245, 0.9979, 0.7799], ["O", 0.8336, 0.7137, 0.6067], ["O", 0.8146, 0.1607, 0.9628], ["O", 0.3408, 0.6744, 0.7259], ["Al", 0.217, 0.7954, 0.8695], ["B", 0.6287, 0.9378, 0.685], ["B", 0.2576, 0.9966, 0.9148], ["N", 0.9185, 0.8011, 0.8259], ["O", 0.3594, 0.257, 0.6103], ["O", 0.4815, 0.6482, 0.6615], ["O", 0.0588, 0.9858, 0.6833], ["B", 0.0264, 0.849, 0.6819], ["O", 0.0644, 0.8463, 0.7535], ["B", 0.3827, 0.8374, 0.6729], ["O", 0.9894, 0.0081, 0.6065], ["B", 0.3578, 0.3125, 0.7998], ["N", 0.8884, 0.1638, 0.6101], ["O", 0.4194, 0.408, 0.6483], ["B", 0.5589, 0.631, 0.95], ["B", 0.7654, 0.9715, 0.7236], ["O", 0.3664, 0.0295, 0.9337], ["O", 0.6731, 0.8069, 0.6054], ["O", 0.6107, 0.9352, 0.7663], ["O", 0.7604, 0.2753, 0.6198], ["O", 0.7279, 0.8327, 0.7211], ["O", 0.4158, 0.965, 0.7588], ["B", 0.0422, 0.6479, 0.9542], ["B", 0.9963, 0.1311, 0.6123], ["O", 0.2566, 0.7392, 0.6866], ["O", 0.1445, 0.6151, 0.6453], ["B", 0.5855, 0.4037, 0.9033], ["B", 0.7946, 0.0792, 0.8181], ["O", 0.1732, 0.7439, 0.7323], ["O", 0.9149, 0.4053, 0.7278], ["O", 0.6125, 0.4024, 0.8764], ["B", 0.1562, 0.6347, 0.6162], ["O", 0.832, 0.05, 0.746], ["O", 0.2334, 0.2052, 0.7906], ["O", 0.6277, 0.7545, 0.9638], ["N", 0.5313, 0.4914, 0.9606], ["O", 0.3974, 0.4423, 0.7907], ["B", 0.4426, 0.9669, 0.9368], ["O", 0.1675, 0.0415, 0.9237], ["O", 0.4546, 0.326, 0.9127], ["B", 0.6334, 0.446, 0.9505], ["O", 0.1836, 0.4008, 0.9658], ["O", 0.8511, 0.5077, 0.6364], ["B", 0.5543, 0.2722, 0.8152], ["B", 0.4031, 0.5033, 0.6647], ["B", 0.817, 0.4299, 0.7391], ["O", 0.1563, 0.0073, 0.8189], ["B", 0.8528, 0.2367, 0.6294], ["O", 0.88, 0.3829, 0.8121], ["O", 0.0073, 0.7817, 0.6586], ["O", 0.5693, 0.2104, 0.7919], ["O", 0.0554, 0.53, 0.9641], ["Al", 0.9443, 0.6839, 0.6299], ["O", 0.876, 0.5911, 0.8019], ["O", 0.9308, 0.6188, 0.9388], ["O", 0.3746, 0.113, 0.731], ["O", 0.4879, 0.6203, 0.9266], ["O", 0.3755, 0.862, 0.647], ["B", 0.7501, 0.0318, 0.7682], ["O", 0.0422, 0.5357, 0.69], ["B", 0.7363, 0.7448, 0.7397], ["B", 0.0745, 0.8728, 0.8285], ["O", 0.4951, 0.365, 0.7315], ["O", 0.3796, 0.6293, 0.771], ["O", 0.3085, 0.4576, 0.684], ["B", 0.6237, 0.4799, 0.7314], ["O", 0.0139, 0.7843, 0.7066], ["O", 0.0593, 0.4023, 0.8928], ["O", 0.8059, 0.1112, 0.7907], ["B", 0.4906, 0.9286, 0.7764], ["O", 0.1285, 0.8047, 0.8408], ["B", 0.0196, 0.5054, 0.8923], ["O", 0.3628, 0.791, 0.8585], ["B", 0.7356, 0.7459, 0.6181], ["O", 0.4891, 0.9718, 0.6071], ["B", 0.8575, 0.8839, 0.826], ["O", 0.8917, 0.264, 0.6562], ["O", 0.6667, 0.881, 0.6646], ["O", 0.7258, 0.0271, 0.7031], ["O", 0.0411, 0.0136, 0.9639], ["O", 0.314, 0.7242, 0.6075], ["O", 0.4879, 0.513, 0.605], ["N", 0.6618, 0.3168, 0.8352], ["O", 0.8314, 0.7965, 0.7604], ["O", 0.3153, 0.6562, 0.9656], ["O", 0.7428, 0.4748, 0.7243], ["Al", 0.3828, 0.6939, 0.9307], ["B", 0.6548, 0.264, 0.7695], ["B", 0.159, 0.0812, 0.9492], ["B", 0.7577, 0.3986, 0.6218], ["O", 0.4312, 0.8596, 0.9222], ["B", 0.854, 0.6469, 0.8251], ["B", 0.8494, 0.4605, 0.7942], ["O", 0.2406, 0.9267, 0.8922], ["O", 0.607, 0.1876, 0.7461], ["O", 0.6371, 0.6064, 0.7379], ["O", 0.0941, 0.7271, 0.6077], ["B", 0.6165, 0.745, 0.6567], ["B", 0.4384, 0.4035, 0.6211], ["B", 0.2573, 0.7187, 0.717], ["B", 0.1613, 0.4194, 0.91], ["B", 0.7724, 0.2844, 0.8276], ["O", 0.2003, 0.1156, 0.6453], ["O", 0.2819, 0.2021, 0.9608], ["B", 0.0829, 0.7953, 0.7299], ["O", 0.6589, 0.4002, 0.6051], ["O", 0.4471, 0.8922, 0.802], ["O", 0.2085, 0.5455, 0.927], ["B", 0.1408, 0.0689, 0.7962], ["N", 0.5464, 0.0223, 0.96], ["O", 0.2364, 0.4414, 0.741], ["O", 0.4934, 0.9077, 0.6894], ["Al", 0.2044, 0.3497, 0.7104], ["B", 0.2302, 0.2024, 0.624], ["O", 0.0977, 0.5084, 0.6019], ["B", 0.839, 0.5194, 0.9202], ["O", 0.2207, 0.3436, 0.9152], ["B", 0.9799, 0.2417, 0.6726], ["B", 0.3175, 0.5755, 0.7465], ["N", 0.6947, 0.4827, 0.9232], ["O", 0.4443, 0.2941, 0.8174]]}, "structure_after_r2scan": {"lattice_angstrom": [[9.567, 5.524, 0.0], [-9.567, 5.524, 0.0], [0.0, 0.0, 49.189]], "sites_fractional": [["Ga", 0.0063, 0.4992, 0.5695], ["Ga", 0.1547, 0.8229, 0.5714], ["Ga", 0.9947, 0.0039, 0.5707], ["Ga", 0.1659, 0.3344, 0.5732], ["Ga", 0.3273, 0.6696, 0.5701], ["Ga", 0.3318, 0.1717, 0.5704], ["Ga", 0.4956, 0.5019, 0.5682], ["Ga", 0.6653, 0.832, 0.5689], ["Ga", 0.497, 0.9972, 0.57], ["Ga", 0.6615, 0.3341, 0.5714], ["Ga", 0.8297, 0.6716, 0.5692], ["Ga", 0.8323, 0.165, 0.5712], ["N", 0.1655, 0.6704, 0.5552], ["N", 0.3257, 0.9971, 0.5595], ["N", 0.1638, 0.1672, 0.5574], ["N", 0.3264, 0.5022, 0.5578], ["N", 0.4979, 0.8313, 0.557], ["N", 0.4999, 0.3344, 0.5564], ["N", 0.6645, 0.6652, 0.5556], ["N", 0.8295, 0.9999, 0.5564], ["N", 0.664, 0.168, 0.5586], ["N", 0.8334, 0.5015, 0.5598], ["N", 0.9985, 0.8378, 0.5579], ["N", 0.9992, 0.3297, 0.5572], ["Ga", 0.1671, 0.6676, 0.5168], ["Ga", 0.3315, 0.9994, 0.5187], ["Ga", 0.1662, 0.1672, 0.5182], ["Ga", 0.3308, 0.4998, 0.5181], ["Ga", 0.4996, 0.8325, 0.5176], ["Ga", 0.5, 0.3331, 0.5174], ["Ga", 0.6664, 0.6666, 0.5168], ["Ga", 0.8332, 0.0004, 0.5175], ["Ga", 0.6669, 0.167, 0.5183], ["Ga", 0.8336, 0.5, 0.5184], ["Ga", 0.0008, 0.8349, 0.518], ["Ga", 0.0007, 0.3322, 0.5181], ["N", 0.0, 0.5, 0.5046], ["N", 0.1667, 0.8333, 0.5046], ["N", 0.0, 0.0, 0.5046], ["N", 0.1667, 0.3333, 0.5046], ["N", 0.3333, 0.6667, 0.5046], ["N", 0.3333, 0.1667, 0.5046], ["N", 0.5, 0.5, 0.5046], ["N", 0.6667, 0.8333, 0.5046], ["N", 0.5, 0.0, 0.5046], ["N", 0.6667, 0.3333, 0.5046], ["N", 0.8333, 0.6667, 0.5046], ["N", 0.8333, 0.1667, 0.5046], ["Ga", 0.0, 0.5, 0.4648], ["Ga", 0.1667, 0.8333, 0.4648], ["Ga", 0.0, 0.0, 0.4648], ["Ga", 0.1667, 0.3333, 0.4648], ["Ga", 0.3333, 0.6667, 0.4648], ["Ga", 0.3333, 0.1667, 0.4648], ["Ga", 0.5, 0.5, 0.4648], ["Ga", 0.6667, 0.8333, 0.4648], ["Ga", 0.5, 0.0, 0.4648], ["Ga", 0.6667, 0.3333, 0.4648], ["Ga", 0.8333, 0.6667, 0.4648], ["Ga", 0.8333, 0.1667, 0.4648], ["N", 0.1667, 0.6667, 0.4518], ["N", 0.3333, 1.0, 0.4518], ["N", 0.1667, 0.1667, 0.4518], ["N", 0.3333, 0.5, 0.4518], ["N", 0.5, 0.8333, 0.4518], ["N", 0.5, 0.3333, 0.4518], ["N", 0.6667, 0.6667, 0.4518], ["N", 0.8333, 1.0, 0.4518], ["N", 0.6667, 0.1667, 0.4518], ["N", 0.8333, 0.5, 0.4518], ["N", 0.0, 0.8333, 0.4518], ["N", 1.0, 0.3333, 0.4518], ["Ga", 0.1667, 0.6667, 0.412], ["Ga", 0.3333, 1.0, 0.412], ["Ga", 0.1667, 0.1667, 0.412], ["Ga", 0.3333, 0.5, 0.412], ["Ga", 0.5, 0.8333, 0.412], ["Ga", 0.5, 0.3333, 0.412], ["Ga", 0.6667, 0.6667, 0.412], ["Ga", 0.8333, 1.0, 0.412], ["Ga", 0.6667, 0.1667, 0.412], ["Ga", 0.8333, 0.5, 0.412], ["Ga", 0.0, 0.8333, 0.412], ["Ga", 1.0, 0.3333, 0.412], ["N", 0.0, 0.5, 0.399], ["N", 0.1667, 0.8333, 0.399], ["N", 0.0, 0.0, 0.399], ["N", 0.1667, 0.3333, 0.399], ["N", 0.3333, 0.6667, 0.399], ["N", 0.3333, 0.1667, 0.399], ["N", 0.5, 0.5, 0.399], ["N", 0.6667, 0.8333, 0.399], ["N", 0.5, 0.0, 0.399], ["N", 0.6667, 0.3333, 0.399], ["N", 0.8333, 0.6667, 0.399], ["N", 0.8333, 0.1667, 0.399], ["Ga", 0.0, 0.5, 0.3592], ["Ga", 0.1667, 0.8333, 0.3592], ["Ga", 0.0, 0.0, 0.3592], ["Ga", 0.1667, 0.3333, 0.3592], ["Ga", 0.3333, 0.6667, 0.3592], ["Ga", 0.3333, 0.1667, 0.3592], ["Ga", 0.5, 0.5, 0.3592], ["Ga", 0.6667, 0.8333, 0.3592], ["Ga", 0.5, 0.0, 0.3592], ["Ga", 0.6667, 0.3333, 0.3592], ["Ga", 0.8333, 0.6667, 0.3592], ["Ga", 0.8333, 0.1667, 0.3592], ["N", 0.1667, 0.6667, 0.3462], ["N", 0.3333, 1.0, 0.3462], ["N", 0.1667, 0.1667, 0.3462], ["N", 0.3333, 0.5, 0.3462], ["N", 0.5, 0.8333, 0.3462], ["N", 0.5, 0.3333, 0.3462], ["N", 0.6667, 0.6667, 0.3462], ["N", 0.8333, 1.0, 0.3462], ["N", 0.6667, 0.1667, 0.3462], ["N", 0.8333, 0.5, 0.3462], ["N", 0.0, 0.8333, 0.3462], ["N", 1.0, 0.3333, 0.3462], ["H", 0.3333, 1.0, 0.3255], ["H", 0.1667, 0.1667, 0.3255], ["H", 0.3333, 0.5, 0.3255], ["H", 0.5, 0.8333, 0.3255], ["H", 0.6667, 0.6667, 0.3255], ["H", 0.6667, 0.1667, 0.3255], ["H", 0.8333, 0.5, 0.3255], ["H", 0.0, 0.8333, 0.3255], ["H", 1.0, 0.3333, 0.3255], ["Ga", 0.0024, 0.4979, 0.002], ["Ga", 0.1587, 0.8218, 0.9989], ["Ga", 0.0016, 0.0021, 0.9995], ["Ga", 0.1692, 0.3382, 0.0002], ["Ga", 0.3336, 0.6642, 0.0018], ["Ga", 0.3243, 0.1709, 0.9967], ["Ga", 0.5099, 0.4945, 0.0003], ["Ga", 0.6556, 0.8184, 0.9976], ["Ga", 0.4992, 0.0004, 0.9979], ["Ga", 0.663, 0.3301, 0.0001], ["Ga", 0.8347, 0.6678, 0.0058], ["Ga", 0.8328, 0.1645, 0.001], ["N", 0.167, 0.664, 0.0149], ["N", 0.3273, 0.9989, 0.0087], ["N", 0.1644, 0.1704, 0.0134], ["N", 0.3428, 0.5006, 0.0132], ["N", 0.4993, 0.8344, 0.0124], ["N", 0.4935, 0.3225, 0.0133], ["N", 0.6686, 0.666, 0.0146], ["N", 0.8269, 0.9913, 0.0107], ["N", 0.6653, 0.165, 0.0131], ["N", 0.8344, 0.4992, 0.0129], ["N", 0.0006, 0.8353, 0.0136], ["N", 0.9971, 0.3297, 0.0137], ["Ga", 0.1671, 0.667, 0.0536], ["Ga", 0.3329, 0.0007, 0.0511], ["Ga", 0.1673, 0.1678, 0.0526], ["Ga", 0.3347, 0.5, 0.0527], ["Ga", 0.5003, 0.834, 0.0523], ["Ga", 0.4982, 0.3312, 0.0527], ["Ga", 0.6655, 0.6669, 0.0538], ["Ga", 0.8321, 0.9977, 0.0517], ["Ga", 0.666, 0.166, 0.0526], ["Ga", 0.8334, 0.4988, 0.0534], ["Ga", 0.0016, 0.8351, 0.0533], ["Ga", 0.9999, 0.3324, 0.0532], ["N", 0.0, 0.5, 0.0658], ["N", 0.1667, 0.8333, 0.0658], ["N", 0.0, 0.0, 0.0658], ["N", 0.1667, 0.3333, 0.0658], ["N", 0.3333, 0.6667, 0.0658], ["N", 0.3333, 0.1667, 0.0658], ["N", 0.5, 0.5, 0.0658], ["N", 0.6667, 0.8333, 0.0658], ["N", 0.5, 0.0, 0.0658], ["N", 0.6667, 0.3333, 0.0658], ["N", 0.8333, 0.6667, 0.0658], ["N", 0.8333, 0.1667, 0.0658], ["Ga", 0.0, 0.5, 0.1056], ["Ga", 0.1667, 0.8333, 0.1056], ["Ga", 0.0, 0.0, 0.1056], ["Ga", 0.1667, 0.3333, 0.1056], ["Ga", 0.3333, 0.6667, 0.1056], ["Ga", 0.3333, 0.1667, 0.1056], ["Ga", 0.5, 0.5, 0.1056], ["Ga", 0.6667, 0.8333, 0.1056], ["Ga", 0.5, 0.0, 0.1056], ["Ga", 0.6667, 0.3333, 0.1056], ["Ga", 0.8333, 0.6667, 0.1056], ["Ga", 0.8333, 0.1667, 0.1056], ["N", 0.1667, 0.6667, 0.1186], ["N", 0.3333, 1.0, 0.1186], ["N", 0.1667, 0.1667, 0.1186], ["N", 0.3333, 0.5, 0.1186], ["N", 0.5, 0.8333, 0.1186], ["N", 0.5, 0.3333, 0.1186], ["N", 0.6667, 0.6667, 0.1186], ["N", 0.8333, 1.0, 0.1186], ["N", 0.6667, 0.1667, 0.1186], ["N", 0.8333, 0.5, 0.1186], ["N", 0.0, 0.8333, 0.1186], ["N", 1.0, 0.3333, 0.1186], ["Ga", 0.1667, 0.6667, 0.1584], ["Ga", 0.3333, 1.0, 0.1584], ["Ga", 0.1667, 0.1667, 0.1584], ["Ga", 0.3333, 0.5, 0.1584], ["Ga", 0.5, 0.8333, 0.1584], ["Ga", 0.5, 0.3333, 0.1584], ["Ga", 0.6667, 0.6667, 0.1584], ["Ga", 0.8333, 1.0, 0.1584], ["Ga", 0.6667, 0.1667, 0.1584], ["Ga", 0.8333, 0.5, 0.1584], ["Ga", 0.0, 0.8333, 0.1584], ["Ga", 1.0, 0.3333, 0.1584], ["N", 0.0, 0.5, 0.1714], ["N", 0.1667, 0.8333, 0.1714], ["N", 0.0, 0.0, 0.1714], ["N", 0.1667, 0.3333, 0.1714], ["N", 0.3333, 0.6667, 0.1714], ["N", 0.3333, 0.1667, 0.1714], ["N", 0.5, 0.5, 0.1714], ["N", 0.6667, 0.8333, 0.1714], ["N", 0.5, 0.0, 0.1714], ["N", 0.6667, 0.3333, 0.1714], ["N", 0.8333, 0.6667, 0.1714], ["N", 0.8333, 0.1667, 0.1714], ["Ga", 0.0, 0.5, 0.2112], ["Ga", 0.1667, 0.8333, 0.2112], ["Ga", 0.0, 0.0, 0.2112], ["Ga", 0.1667, 0.3333, 0.2112], ["Ga", 0.3333, 0.6667, 0.2112], ["Ga", 0.3333, 0.1667, 0.2112], ["Ga", 0.5, 0.5, 0.2112], ["Ga", 0.6667, 0.8333, 0.2112], ["Ga", 0.5, 0.0, 0.2112], ["Ga", 0.6667, 0.3333, 0.2112], ["Ga", 0.8333, 0.6667, 0.2112], ["Ga", 0.8333, 0.1667, 0.2112], ["N", 0.1667, 0.6667, 0.2242], ["N", 0.3333, 1.0, 0.2242], ["N", 0.1667, 0.1667, 0.2242], ["N", 0.3333, 0.5, 0.2242], ["N", 0.5, 0.8333, 0.2242], ["N", 0.5, 0.3333, 0.2242], ["N", 0.6667, 0.6667, 0.2242], ["N", 0.8333, 1.0, 0.2242], ["N", 0.6667, 0.1667, 0.2242], ["N", 0.8333, 0.5, 0.2242], ["N", 0.0, 0.8333, 0.2242], ["N", 1.0, 0.3333, 0.2242], ["H", 0.3333, 1.0, 0.2449], ["H", 0.1667, 0.1667, 0.2449], ["H", 0.3333, 0.5, 0.2449], ["H", 0.5, 0.8333, 0.2449], ["H", 0.6667, 0.6667, 0.2449], ["H", 0.6667, 0.1667, 0.2449], ["H", 0.8333, 0.5, 0.2449], ["H", 0.0, 0.8333, 0.2449], ["H", 1.0, 0.3333, 0.2449], ["B", 0.3658, 0.5386, 0.7907], ["Al", 0.3259, 0.3458, 0.9314], ["O", 0.7268, 0.7315, 0.6454], ["O", 0.7459, 0.1482, 0.8327], ["O", 0.8682, 0.4693, 0.893], ["N", 0.7558, 0.9331, 0.8259], ["N", 0.0237, 0.2944, 0.6902], ["B", 0.1668, 0.5085, 0.9561], ["B", 0.3976, 0.8585, 0.6197], ["B", 0.137, 0.621, 0.6715], ["O", 0.9818, 0.1399, 0.6489], ["O", 0.087, 0.7535, 0.9652], ["B", 0.6524, 0.4057, 0.8509], ["O", 0.3771, 0.6039, 0.8146], ["O", 0.2606, 0.2143, 0.7091], ["B", 0.4654, 0.0764, 0.7402], ["Al", 0.3952, 0.7632, 0.8223], ["N", 0.7782, 0.3865, 0.765], ["O", 0.1094, 0.6275, 0.8829], ["B", 0.0783, 0.0908, 0.6566], ["B", 0.9889, 0.3967, 0.7017], ["B", 0.3787, 0.2264, 0.7189], ["O", 0.7303, 0.5454, 0.844], ["O", 0.1725, 0.2905, 0.6094], ["O", 0.6683, 0.3449, 0.9638], ["B", 0.9584, 0.8696, 0.7638], ["B", 0.68, 0.0884, 0.9572], ["O", 0.9936, 0.9769, 0.7811], ["O", 0.837, 0.7213, 0.6065], ["O", 0.8099, 0.1565, 0.9625], ["O", 0.3253, 0.6616, 0.7229], ["Al", 0.2029, 0.7895, 0.8664], ["B", 0.6222, 0.938, 0.6849], ["B", 0.2476, 0.9773, 0.9149], ["N", 0.8771, 0.777, 0.825], ["O", 0.3512, 0.2287, 0.6063], ["O", 0.4993, 0.6389, 0.6647], ["O", 0.0307, 0.9947, 0.676], ["B", 0.0348, 0.8731, 0.6807], ["O", 0.0618, 0.8458, 0.7547], ["B", 0.3778, 0.8433, 0.6727], ["O", 0.9768, 0.0172, 0.6082], ["B", 0.3263, 0.2893, 0.7995], ["N", 0.8619, 0.1625, 0.6089], ["O", 0.4823, 0.4216, 0.6476], ["B", 0.546, 0.608, 0.9522], ["B", 0.7674, 0.9632, 0.7217], ["O", 0.3476, 0.9955, 0.9353], ["O", 0.6759, 0.8138, 0.6053], ["O", 0.6034, 0.9144, 0.7614], ["O", 0.7599, 0.307, 0.6139], ["O", 0.7385, 0.8287, 0.7164], ["O", 0.4135, 0.9508, 0.7527], ["B", 0.0174, 0.6279, 0.9531], ["B", 0.9415, 0.1063, 0.6196], ["O", 0.2511, 0.7447, 0.6858], ["O", 0.137, 0.6173, 0.645], ["B", 0.5658, 0.3837, 0.9018], ["B", 0.7616, 0.0563, 0.8159], ["O", 0.1643, 0.7416, 0.7312], ["O", 0.9098, 0.3783, 0.7242], ["O", 0.5855, 0.373, 0.875], ["B", 0.1521, 0.6385, 0.6162], ["O", 0.831, 0.0348, 0.7448], ["O", 0.1925, 0.1889, 0.7934], ["O", 0.5895, 0.738, 0.9631], ["N", 0.5723, 0.5038, 0.9638], ["O", 0.3737, 0.4195, 0.7894], ["B", 0.4345, 0.9439, 0.9368], ["O", 0.1647, 0.032, 0.9237], ["O", 0.4353, 0.3168, 0.9121], ["B", 0.6377, 0.4338, 0.9498], ["O", 0.1697, 0.3892, 0.965], ["O", 0.8332, 0.5204, 0.638], ["B", 0.5318, 0.2534, 0.8116], ["B", 0.4276, 0.4926, 0.6621], ["B", 0.8168, 0.4124, 0.7356], ["O", 0.1106, 0.9918, 0.8225], ["B", 0.8331, 0.2483, 0.6257], ["O", 0.8584, 0.3688, 0.8101], ["O", 0.019, 0.7883, 0.6599], ["O", 0.555, 0.2063, 0.7872], ["O", 0.0343, 0.5124, 0.9637], ["Al", 0.947, 0.6951, 0.631], ["O", 0.844, 0.5721, 0.8002], ["O", 0.921, 0.5989, 0.9342], ["O", 0.3762, 0.1026, 0.7256], ["O", 0.4415, 0.5595, 0.9322], ["O", 0.3727, 0.865, 0.6466], ["B", 0.7407, 0.0138, 0.7657], ["O", 0.0508, 0.5302, 0.69], ["B", 0.7384, 0.7334, 0.7347], ["B", 0.0306, 0.8532, 0.8302], ["O", 0.4984, 0.3559, 0.7232], ["O", 0.3538, 0.6005, 0.7672], ["O", 0.305, 0.4265, 0.6745], ["B", 0.6291, 0.4675, 0.7247], ["O", 0.0484, 0.845, 0.707], ["O", 0.028, 0.3885, 0.8926], ["O", 0.783, 0.092, 0.7887], ["B", 0.4843, 0.9123, 0.7709], ["O", 0.0858, 0.7852, 0.8423], ["B", 0.0066, 0.5029, 0.8886], ["O", 0.3484, 0.7971, 0.8522], ["B", 0.7426, 0.7585, 0.6182], ["O", 0.4889, 0.9729, 0.6067], ["B", 0.8102, 0.8544, 0.8248], ["O", 0.8678, 0.2718, 0.6526], ["O", 0.6551, 0.8821, 0.6635], ["O", 0.7214, 0.0227, 0.7029], ["O", 0.0377, 0.0078, 0.9637], ["O", 0.3102, 0.7262, 0.6072], ["O", 0.4872, 0.5141, 0.6044], ["N", 0.6354, 0.2951, 0.8324], ["O", 0.8224, 0.7774, 0.7569], ["O", 0.2908, 0.6449, 0.9653], ["O", 0.7481, 0.4587, 0.7195], ["Al", 0.3675, 0.6708, 0.9319], ["B", 0.6482, 0.2561, 0.7659], ["B", 0.1553, 0.0759, 0.9487], ["B", 0.7396, 0.4132, 0.624], ["O", 0.4307, 0.8386, 0.9225], ["B", 0.8151, 0.6235, 0.8231], ["B", 0.831, 0.4474, 0.7918], ["O", 0.2339, 0.9144, 0.8918], ["O", 0.6056, 0.1769, 0.7428], ["O", 0.6441, 0.5962, 0.7298], ["O", 0.092, 0.7332, 0.6078], ["B", 0.6248, 0.7482, 0.6583], ["B", 0.5119, 0.4296, 0.6204], ["B", 0.2478, 0.7158, 0.716], ["B", 0.1303, 0.4025, 0.909], ["B", 0.7504, 0.269, 0.8252], ["O", 0.2001, 0.1461, 0.6434], ["O", 0.2751, 0.2033, 0.9595], ["B", 0.092, 0.813, 0.7302], ["O", 0.6187, 0.3984, 0.6111], ["O", 0.4397, 0.8786, 0.7964], ["O", 0.1891, 0.5297, 0.9265], ["B", 0.1017, 0.0521, 0.799], ["N", 0.5422, 0.0106, 0.9592], ["O", 0.2297, 0.4242, 0.733], ["O", 0.4883, 0.9123, 0.6892], ["Al", 0.2062, 0.3346, 0.7026], ["B", 0.239, 0.2246, 0.6194], ["O", 0.0893, 0.5117, 0.6022], ["B", 0.8238, 0.507, 0.9152], ["O", 0.1826, 0.3192, 0.9128], ["B", 0.9593, 0.2401, 0.6655], ["B", 0.3016, 0.5545, 0.7418], ["N", 0.68, 0.4587, 0.9212], ["O", 0.4139, 0.2617, 0.8147]]}, "definitions": "The barrier for holes is the channel's valence edge less the insulator's, and that for electrons is the insulator's conduction edge less the channel's. By our own rule, the glass's valence edge passes over one filled level for every 20 anions, which in oxides usually puts it 0.2 to 0.7 eV under the highest, and with nitrogen can put it further. Its conduction edge passes over up to as many empty levels that are spread over fewer than ten atoms.", "run_times": ["r²SCAN and HSE06 on the channel's crystal (4 atoms): 11 s on 16 vCPUs (Intel Xeon).", "melt, quench and vibrations of the glass with PET-MAD, 6 runs (136 atoms): 2,323 to 4,282 s each on 4 vCPUs (AMD EPYC).", "r²SCAN relaxation of the glass in the DFT code, 6 runs (136 atoms): 368 to 772 s each on 16 vCPUs (Intel Xeon).", "levels of the glass in the DFT code, once with HSE06 and twice with dielectric-dependent PBE0, 6 runs (136 atoms): 414 to 582 s each on 16 vCPUs (Intel Xeon).", "melt and quench of the insulator on the channel with PET-MAD, 10 runs (320 atoms): 1,264 to 1,703 s each on 16 vCPUs (AMD EPYC, Intel Xeon).", "r²SCAN relaxation of the stack in the DFT code, 10 runs (410 atoms): 531 to 2,457 s each on 16 vCPUs (Intel Xeon)."]}